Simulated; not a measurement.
{"formula": "BiCu3S3", "space_group": "P2_12_12_1", "property": "the optical frequencies, with the atoms that move in each", "method": {"name": "lattice dynamics at Γ, starting from the crystal as relaxed in PBE", "program": "our DFT code", "run_in": "PBE", "as_run": ["Our DFT code calculated the vibrations at Γ by perturbation theory in PBE, for the relaxed crystal."], "in_general": "The harmonic frequencies at the zone centre of the primitive cell are calculated in the ground state's own method and magnetic order, for a metal or an insulator. They leave out the longitudinal shift, anharmonicity and the rest of the zone, so they can't show that a crystal is stable. Against 15 or more crystals' measurements, r²SCAN's and HSE06's highest frequency was typically 2 or 3% off, more if soft. Our DFT code gives the force constants, or VASP the forces on displaced atoms, from which our own scripts take them. The scripts impose the crystal's symmetry and the acoustic sum rule, and find the modes."}, "notes": ["Our DFT code calculated the vibrations at Γ by perturbation theory in PBE, for the relaxed crystal."], "values": {"lowest_optical_vibration_at_Γ_in_cm⁻¹": 28, "highest_vibration_at_Γ_without_the_longitudinal_shift_in_cm⁻¹": 327}, "structure": {"cell": {"a": 6.898, "b": 7.72, "c": 10.398}, "sites": [["Bi", "4a", 0.1414, 0.1878, 0.2626], ["Cu", "4a", 0.0303, 0.5534, 0.5496], ["Cu", "4a", 0.0892, 0.2132, 0.6002], ["Cu", "4a", 0.1558, 0.3456, 0.9063], ["S", "4a", 0.0657, 0.8075, 0.4293], ["S", "4a", 0.0897, 0.8271, 0.0674], ["S", "4a", 0.0975, 0.5585, 0.7614]], "relaxed_in": "PBE", "starting_structure": "a measured one from the Crystallography Open Database"}, "notes_on_the_results": {"notes": ["Optical vibrations at Γ in cm⁻¹, each with the element that has the largest share of its kinetic energy: 28 (55% Bi), 31 (81% Cu), 33 (66% Bi), 41 (57% Cu), 42 (74% Bi), 42 (65% Cu), 43 (75% Cu), 44 (65% Cu), 46 (82% Bi), 48 (68% Bi), 49 (52% Bi), 50 (40% Bi), 54 (44% Cu), 54 (64% Cu), 55 (70% Cu), 57 (87% Cu), 57 (78% Cu), 59 (65% Cu), 60 (49% Cu), 62 (63% Bi), 63 (76% Cu), 66 (72% Cu), 67 (50% Cu), 68 (59% Cu), 72 (86% Cu), 76 (62% Cu), 78 (81% Cu), 83 (64% Cu), 87 (88% Cu), 90 (81% Cu), 94 (91% Cu), 101 (85% Cu), 103 (88% Cu), 104 (85% Cu), 110 (78% Cu), 118 (78% Cu), 120 (72% Cu), 120 (90% Cu), 123 (72% Cu), 124 (90% Cu), 139 (86% Cu), 141 (82% Cu), 147 (81% Cu), 149 (82% Cu), 156 (83% Cu), 193 (64% S), 197 (65% S), 201 (70% S), 201 (73% S), 222 (81% S), 224 (82% S), 228 (83% S), 231 (82% S), 231 (78% S), 236 (77% S), 239 (76% S), 242 (80% S), 250 (80% S), 256 (90% S), 260 (82% S), 263 (92% S), 266 (85% S), 268 (83% S), 269 (76% S), 272 (82% S), 278 (84% S), 280 (90% S), 288 (91% S), 288 (86% S), 293 (90% S), 295 (91% S), 297 (89% S), 303 (93% S), 304 (88% S), 308 (83% S), 319 (87% S), 322 (92% S), 325 (89% S), 325 (82% S), 325 (86% S), 327 (84% S). In a polar crystal these are the transverse frequencies.", "Each element's frequency in cm⁻¹, if one of its atoms moved in every primitive cell, all in step, with the other atoms held, as a root mean square over sites and directions: Bi 91, Cu 130 and S 251. The root mean square of all the frequencies at Γ, with the three acoustic ones as zero, is 188 cm⁻¹."]}, "run_times": {"this_calculation": ["Our DFT code, PBE DFPT Γ-point phonons with their ground state (28 atoms, 72 k-points): 1.7 h on 16 vCPUs (Intel Xeon).", "Our DFT code, PBE DFPT Γ-point phonons with their ground state (28 atoms, 300 k-points): 4.4 h on 32 vCPUs (Intel Xeon).", "Together these used 168 vCPU-hours."]}}